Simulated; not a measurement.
{"formula": "Tl3AgMg2F9", "space_group": "C2/m", "property": "magnetic ground state among collinear orders", "method": {"name": "r²SCAN", "program": "dft", "known_error": "On insulators without a U in our tests, it told rightly whether a magnet has a net moment or is an antiferromagnet in 124 of 135, missed measured ordered moments by 0.4 μB on average, and gave an order to 9 of 22 that really have none. Its competing phases and elements may have used any of our builds. Put on one zero, their energies agreed within 0.13 meV per atom in nine of ten, but about one magnetic run in fifty ended in another state."}, "notes": ["The moments are spins alone, and a site's is that within a sphere whose radius is about 0.4 of its atom's shortest bond.", "A label such as F3 counts that element's sites, in the structure's order.", "The values with spin–orbit coupling rest on a further run, with no atom moved and the spins started along c. All the others leave it out."], "caution": "Some of these results are doubtful; see the notes after them.", "structure": {"cell": {"a": 10.141, "b": 5.914, "c": 7.271, "beta": 92.33}, "sites": [["Tl", "2a", 0, 0, 0], ["Tl", "4i", 0.3357, 0, 0.3408], ["Ag", "2c", 0, 0, 0.5], ["Mg", "4i", 0.3317, 0, 0.8491], ["F", "2b", 0, 0.5, 0], ["F", "4e", 0.25, 0.25, 0], ["F", "4i", 0.1636, 0, 0.6806], ["F", "8j", 0.0995, 0.2637, 0.3163]], "relaxed_in": "r²SCAN", "starting_structure": "a calculated one from the Alexandria database"}, "values": {"magnetic_order": "antiferromagnetic", "kind_of_order_is_decided_in_this_method": true, "net_moment_μB_per_formula_unit": 0.0, "site_moments_μB": {"Ag": [0.58, -0.58], "F3": [0.11, -0.11]}, "with_spin_orbit": {"sizes_of_spin_moments_μB": {"Ag": 0.58}}, "without_it_on_the_same_k_points": {"sizes_of_spin_moments_μB": {"Ag": 0.58}}, "list_of_orders_from_another_structure_or_filling": [{"order": "the ground state's order (spins opposed in all of the Ag–Ag pairs at 5.87 Å, none at 5.91 Å and all at 7.27 Å)", "energy_meV_per_magnetic_atom": -2.3}, {"order": "spins opposed in all of the Ag–Ag pairs at 5.87 Å, none at 5.91 Å and none at 7.27 Å", "energy_meV_per_magnetic_atom": -2.2}, {"order": "spins opposed in half of the Ag–Ag pairs at 5.87 Å, all at 5.91 Å and none at 7.27 Å", "energy_meV_per_magnetic_atom": -1.5}, {"order": "spins opposed in none of the Ag–Ag pairs at 5.87 Å, none at 5.91 Å and all at 7.27 Å", "energy_meV_per_magnetic_atom": 0.0}, {"order": "parallel spins", "energy_meV_per_magnetic_atom": 0}]}, "ground_state": {"method": "r²SCAN", "program": "dft", "energy_above_hull_meV_per_atom": 50}, "notes_on_the_results": {"notes": ["By their coarse meshes of k-points, the list's energies can be several meV off.", "The runs in the list of orders had another structure, spin state or filling of the orbitals than the ground state, so their energies don't measure the coupling of its spins.", "The crystal's relaxation began in space group P-3m1 with 15 atoms in the primitive cell, and didn't keep that symmetry.", "Spins are opposed in all of the Ag–Ag pairs at 5.87 Å and in none at 5.91 Å.", "This is the lowest state found from 13 collinear starts. The list's distances and energies, per Ag, are from rougher runs with fewer k-points, on one structure close to the final one. With the two compared states relaxed and with the full k-points, this state lies 2.2 meV per Ag below parallel spins.", "The starting structure's symmetry leaves electrons in a partly filled degenerate level, so strains that split it were tried too, and led to this state.", "Parallel spins gain 167 meV per Ag on leaving the crystal's symmetry, under which the electrons share a degenerate level's orbitals equally. That comes from filling some of those orbitals rather than others, together with the distortion, and mostly from the filling if the atoms hardly move. The comparison of the orders allows for it.", "The ground state's band edges weren't searched for again with spin–orbit coupling, so its gap with that may be too wide.", "Without a U, the gap in r²SCAN of a compound with moments on an open d shell can be several times too narrow."]}}